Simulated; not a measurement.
{"formula": "RbAgGa2Cl8", "space_group": "P-3", "property": "band gap", "method": {"name": "HSE06, without phonons or spin–orbit coupling, but for the values that name the coupling", "program": "dft"}, "values": {"band_gap_eV": 4.61, "gap_type": "indirect", "valence_top_at": "M", "conduction_bottom_at": "Γ", "least_direct_gap_eV": 4.69, "least_direct_gap_at": "Γ", "band_gap_with_spin_orbit_eV": 4.59}, "structure": {"cell": {"a": 6.319, "c": 9.174}, "sites": [["Rb", "1a", 0, 0, 0], ["Ag", "1b", 0, 0, 0.5], ["Ga", "2d", "1/3", "2/3", 0.2473], ["Cl", "2d", "1/3", "2/3", 0.0093], ["Cl", "6g", -0.0002, 0.3407, 0.3192]], "relaxed_in": "r²SCAN+rVV10", "starting_structure": "a calculated one from the Alexandria database"}, "ground_state": {"method": "r²SCAN+rVV10", "program": "dft", "energy_above_hull_meV_per_atom": 0, "band_gap_eV": 3.54, "magnetic_order": "none"}, "notes_on_the_results": {"notes": ["The gap with spin–orbit coupling is HSE06's, less the 0.02 eV that the coupling takes from the gap in r²SCAN on this structure."], "on_the_method": {"known_error": "In our tests on ten ionic halides to which it gave 4 to 6 eV, HSE06 was 1.1 to 2.6 eV narrower than the measured band gap."}}, "run_times": {"this_property": ["HSE06 single point with band energies (12 atoms, 18 k-points, bands at 2 k-points): 8 s on 16 vCPUs (AMD EPYC).", "r²SCAN single point, 2 runs (12 atoms): 3 s (36 k-points) and 10 s (150 k-points) on 4 vCPUs (AMD EPYC).", "r²SCAN single point with band energies, 2 runs (12 atoms, 36 k-points): 7 s (bands at 10 k-points) and 11 s (bands at 39 k-points) on 4 vCPUs (AMD EPYC).", "r²SCAN+SOC single point with band energies (12 atoms, 36 k-points, with a search for the band edges over many further k-points): 15 s on 16 vCPUs (Intel Xeon).", "Together these used 8.2 vCPU-minutes.", "Of these, the runs added for a study of the band edges with spin–orbit coupling (methods run: r²SCAN, r²SCAN+SOC) used 6.1 vCPU-minutes.", "A calculation may also rest on runs that weren't added for it."]}}